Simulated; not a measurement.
{"formula": "CsRbGeSeS2", "space_group": "C2/m", "property": "refractive index and optical absorption", "method": {"name": "r²SCAN+rVV10 by independent particles, moved to HSE06's gap, without excitons, local fields, phonons or spin–orbit coupling", "program": "dft", "known_error": "In our tests on 54 crystals with direct gaps over 1.2 eV, it missed the refractive index measured below the gap by 3% on average, while Abbe numbers were about a quarter too high, and absorption near the edge was often only half the measured."}, "notes": ["The onsets share the error of HSE06's gap. In our tests on 150 semiconductors to which it gave 1 to 4 eV, HSE06 missed the measured gap by 0.3 eV on average, and was up to about 1 eV too narrow in ionic ones.", "Coordinates of k are in the reciprocal axes of the conventional cell.", "The remaining notes are on the crystal's structure and ground state.", "The gap in r²SCAN+rVV10 is typically 20 to 30% too narrow, by our tests."], "structure": {"cell": {"a": 13.922, "b": 7.115, "c": 10.045, "beta": 127.04}, "sites": [["Cs", "4i", 0.196, 0, 0.8115], ["Rb", "4i", 0.4148, 0, 0.6483], ["Ge", "4i", 0.1185, 0, 0.1856], ["Se", "4i", 0.3051, 0, 0.2431], ["S", "4g", 0, 0.2363, 0], ["S", "4i", 0.1149, 0, 0.3969]], "relaxed_in": "r²SCAN+rVV10", "starting_structure": "a calculated one from the Open Quantum Materials Database"}, "values": {"refractive_index_at_long_wavelengths": 1.98, "electronic_permittivity": 3.92, "refractive_index_at_589_nm": 2.05, "refractive_index_at_589_nm_by_polarisation": {"along b": 1.95, "at 16° from c": 2.08, "at 21° from a": 2.12}, "birefringence_at_long_wavelengths": 0.143, "birefringence_at_589_nm": 0.173, "abbe_number": 18, "onset_of_direct_absorption_at_1_per_μm_eV": 3.47, "onset_above_band_gap_eV": 0.4, "onset_of_direct_absorption_at_10_per_μm_eV": 4.01, "direct_absorption_at_589_nm_per_μm": 0, "efficiency_of_an_ideal_solar_cell_0.5_μm_thick_by_direct_absorption_percent": 1.3}, "ground_state": {"method": "r²SCAN+rVV10", "program": "dft", "energy_above_hull_meV_per_atom": 6, "magnetic_order": "none"}, "notes_on_the_results": {"notes": ["Every transition is moved up by 0.70 eV, which makes the least direct gap 3.19 eV, as in HSE06. The band gap in HSE06 is 3.07 eV, and without phonons nothing is absorbed between the two.", "The transition across r²SCAN+rVV10's least direct gap, at the zone-boundary point k = (1, 0, −0.5), is forbidden or nearly so: its Kane energy 2|p|²/m is under 0.01 eV. The first transition at that point whose mean Kane energy is 1 eV or more lies 2.45 eV higher.", "Some polarisation reaches 1 per μm at 3.44 eV, and at 3.55 eV all of them do, a spread of 0.12 eV. The first polarisation lies nearly perpendicular to the ab plane and the last at 7° from a, 79° apart.", "Up to 10 eV, the mean ε₂, smoothed by 0.1 eV, has peaks of 3.2 at 5.1 eV, 5.4 at 6.6 eV, 8.0 at 7.4 eV and 5.8 at 8.3 eV.", "Sunlight (AM1.5G) offers 1.5 mA/cm² above the band gap of 3.07 eV, of which a film 500 nm thick on a mirror, with no reflection at its front, absorbs 0.5 by direct transitions. With only the radiative loss of a perfect absorber with that gap, a film's efficiency would be 1.3%."]}, "run_times": {"this_property": ["HSE06 single point with band energies (12 atoms, 30 k-points, bands at 4 k-points): 24 s on 16 vCPUs (Intel Xeon).", "r²SCAN+rVV10 single point with independent-particle optics (12 atoms, 45 k-points, 129 bands, k·p interpolation between the k-points): 1.7 min on 4 vCPUs (Intel Xeon).", "r²SCAN+rVV10 single point with independent-particle optics (12 atoms, 45 k-points, 1 k-point for the optics, 24 empty bands): 60 s on 4 vCPUs (Intel Xeon).", "Together these used 17 vCPU-minutes."]}}